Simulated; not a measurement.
{"formula": "HfNb3Sn2C2", "space_group": "P3m1", "property": "plasma frequency and Fermi velocity", "method": {"name": "r²SCAN", "program": "The DFT code and BoltzTraP2 26.3.1", "known_error": "In our tests on 28 metals, its plasma frequencies missed the measured ones by 13% in the median and were mostly too high, most of all in the magnets Fe and FeSn, at 1.7 and 2.6 times the measured."}, "notes": ["BoltzTraP2 interpolated the bands from 198 irreducible k-points. The sums over the Fermi surface are at 300 K, without spin–orbit coupling. The plasma frequency is Drude's, unscreened. All electrons are taken to have one mean free path λ, which isn't calculated. Correlations that make electrons heavier are left out.", "The remaining notes are on the crystal's structure and ground state.", "r²SCAN puts grey tin, the reference for Sn, about 0.1 eV per atom too far below white tin, the metal (against the real difference in Mehl et al., arXiv:2010.07168). So a metal's formation energy can be about 0.1 eV too high for each Sn atom, as our fit to measured intermetallics also finds, with a wide scatter. That changes its energy above the hull only where elemental Sn is a competing phase."], "structure": {"cell": {"a": 3.265, "c": 14.03}, "sites": [["Hf", "1a", 0, 0, 0], ["Nb", "1a", 0, 0, 0.3359], ["Nb", "1b", "1/3", "2/3", 0.4982], ["Nb", "1b", "1/3", "2/3", 0.827], ["Sn", "1a", 0, 0, 0.6629], ["Sn", "1b", "1/3", "2/3", 0.1718], ["C", "1c", "2/3", "1/3", 0.417], ["C", "1c", "2/3", "1/3", 0.9123]], "relaxed_in": "r²SCAN", "starting_structure": "a calculated one from the Open Quantum Materials Database"}, "values": {"plasma_frequency_eV": 4.83, "rms_fermi_velocity_1e5_m_per_s": 5.23, "resistivity_times_mean_free_path_1e-16_ohm_m2": 13.2, "lowest_plasma_frequency_eV": 2.8, "highest_plasma_frequency_eV": 5.57, "resistivity_times_mean_free_path_along_best_axis_1e-16_ohm_m2": 10.3, "resistivity_times_mean_free_path_along_worst_axis_1e-16_ohm_m2": 31.3}, "ground_state": {"method": "r²SCAN", "program": "dft", "energy_above_hull_meV_per_atom": 9, "magnetic_order": "none"}, "notes_on_the_results": {"notes": ["The plasma frequency is 5.57 eV in the ab plane and 2.80 along c, with a root mean square of 4.83. On their own k-mesh, these sums have 0.53 states per eV and atom at the Fermi level.", "The resistivity times λ is 10.3 × 10⁻¹⁶ Ω m² in the ab plane and 31.3 along c, with a harmonic mean of 13.2."]}, "run_times": {"this_property": ["r²SCAN single point with band energies (8 atoms, 432 k-points, bands at 88 k-points): 24 s on 4 vCPUs (AMD EPYC).", "r²SCAN single point with band energies, 2 runs (8 atoms, 432 k-points): 11 s (bands at 198 k-points) and 18 s (bands at 320 k-points) on 16 vCPUs (AMD EPYC).", "BoltzTraP2, band interpolation and Boltzmann transport, 2 runs (8 atoms, 6 bands): 12 s (88 irreducible k-points) and 12 s (198 irreducible k-points) on 4 vCPUs (AMD EPYC).", "Together these used 11 vCPU-minutes."]}}